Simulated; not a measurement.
{"what_changes": "the top electrode", "about": "These values are gathered from the members' own records, and the series may have further members that aren't given here. A pair of members is compared in the methods that have both. The methods disagree on it if two put it in opposite orders, each by more than any stated margin, and it's otherwise too close to tell if one is within that margin. Signs are counted likewise. A percentage is null where the mean size is within the margin. Agreement between methods doesn't show that they're right.", "quantities": [{"quantity": "the electron barrier at the top electrode, with the polarisation pointing towards it, with HSE06's band edges, in eV", "methods_and_checks": ["Each is a shorted, periodic stack at 0 K, relaxed in r²SCAN+rVV10 in VASP from one domain, with interfaces that the learned potential PET-MAD proposed. The other methods are single points on that structure. The electrodes are strained onto the film, by amounts and in cells that can differ between members. An alloy is one ordered arrangement. A stack with an electrode of pure Fe, Co or Ni has collinear spin, and any other has no spin, even if it's magnetic. A barrier is the distance from the Fermi level to the film's band edge, extrapolated to its outermost cations along the straight line of the electrostatic potential at its middle's atoms, whose slope is the field. In a polar (001) fluorite that line is fitted with a tail from each face, which falls to 31% a plane, so its field is the one that the middle would have without the faces' distortions. The values with HSE06's edges are r²SCAN+rVV10's, moved by HSE06's shift of the edge in the film's bulk, so for one bulk their changes are r²SCAN+rVV10's own. These ideal interfaces miss our marks against measured ones, which are rough, oxidised and full of defects. Our 52 barriers with HSE06's edges are a mean of 0.6 eV (28%) off, counting three that we couldn't calculate as wholly wrong, and their changes between electrodes 0.47 eV (94%), with 71% of signs right. In GaN the Fermi level always came out too near the valence band, by up to 1.2 eV. In our own tests, HSE06 in the whole stack differed from its edges alone by a mean of 0.15 eV, and by up to 0.7 (25%). An electrode twice as thick moved two stacks' barriers by up to 0.07 eV (3%), and Quantum ESPRESSO matched VASP's PBEsol barriers to a mean of 0.01 eV (under 1%). Faces of nearly the same energy can have very different barriers, and the search can miss a lower one. Between HfO₂, Hf₀.₅Zr₀.₅O₂ and ZrO₂ on one electrode, beyond the usual shift between those films, 30% of the barriers differed by over 0.25 eV (14% of their mean), and the worst by 2.5 eV, which can reverse the change on switching. So such a difference may come from the face that was found, and not from the film or electrode."], "members": [{"member": "Al(111)", "note": "Its cell has 28 Å², with an electrode strained by up to 6%. It has doubts on a distorted electrode.", "HSE06's edges on r²SCAN+rVV10's line-up": 1.44}, {"member": "Ru(0001)", "note": "Its cell has 28 Å², with an electrode strained by up to 6%.", "HSE06's edges on r²SCAN+rVV10's line-up": 1.97}, {"member": "Ti-ended TiN(111)", "note": "Its cell has 28 Å², with an electrode strained by up to 6%.", "HSE06's edges on r²SCAN+rVV10's line-up": 2.12}, {"member": "W(110)", "note": "Its cell has 83 Å², with an electrode strained by up to 6%.", "HSE06's edges on r²SCAN+rVV10's line-up": 1.85}]}, {"quantity": "the electron barrier at the top electrode, with the polarisation pointing towards it, in eV", "methods_and_checks": ["Each is a shorted, periodic stack at 0 K, relaxed in r²SCAN+rVV10 in VASP from one domain, with interfaces that the learned potential PET-MAD proposed. The other methods are single points on that structure. The electrodes are strained onto the film, by amounts and in cells that can differ between members. An alloy is one ordered arrangement. A stack with an electrode of pure Fe, Co or Ni has collinear spin, and any other has no spin, even if it's magnetic. A barrier is the distance from the Fermi level to the film's band edge, extrapolated to its outermost cations along the straight line of the electrostatic potential at its middle's atoms, whose slope is the field. In a polar (001) fluorite that line is fitted with a tail from each face, which falls to 31% a plane, so its field is the one that the middle would have without the faces' distortions. These ideal interfaces miss our marks against measured ones, which are rough, oxidised and full of defects. Our 52 barriers with HSE06's edges are a mean of 0.6 eV (28%) off, counting three that we couldn't calculate as wholly wrong, and their changes between electrodes 0.47 eV (94%), with 71% of signs right. In GaN the Fermi level always came out too near the valence band, by up to 1.2 eV. In our own tests, HSE06 in the whole stack differed from its edges alone by a mean of 0.15 eV, and by up to 0.7 (25%). An electrode twice as thick moved two stacks' barriers by up to 0.07 eV (3%), and Quantum ESPRESSO matched VASP's PBEsol barriers to a mean of 0.01 eV (under 1%). Faces of nearly the same energy can have very different barriers, and the search can miss a lower one. Between HfO₂, Hf₀.₅Zr₀.₅O₂ and ZrO₂ on one electrode, beyond the usual shift between those films, 30% of the barriers differed by over 0.25 eV (14% of their mean), and the worst by 2.5 eV, which can reverse the change on switching. So such a difference may come from the face that was found, and not from the film or electrode."], "members": [{"member": "Al(111)", "note": "Its cell has 28 Å², with an electrode strained by up to 6%. It has doubts on a distorted electrode.", "r²SCAN+rVV10": 1.1, "PBEsol": 0.83, "LDA": 0.77, "RPBE": 0.96, "TASK": 1.5}, {"member": "Ru(0001)", "note": "Its cell has 28 Å², with an electrode strained by up to 6%.", "r²SCAN+rVV10": 1.63, "PBEsol": 1.37, "LDA": 1.32, "RPBE": 1.47, "TASK": 2.02}, {"member": "Ti-ended TiN(111)", "note": "Its cell has 28 Å², with an electrode strained by up to 6%.", "r²SCAN+rVV10": 1.78, "PBEsol": 1.51, "LDA": 1.45, "RPBE": 1.62, "TASK": 2.12}, {"member": "W(110)", "note": "Its cell has 83 Å², with an electrode strained by up to 6%.", "r²SCAN+rVV10": 1.51, "PBEsol": 1.24, "LDA": 1.18, "RPBE": 1.35, "TASK": 1.87}], "agreement": {"all methods": {"on_each_member's_sign": {"agree": 4, "disagree": 0}, "on_each_pair's_order": {"agree": 6, "disagree": 0}}, "PBEsol against r²SCAN+rVV10": {"on_each_member's_sign": {"agree": 4, "disagree": 0}, "on_each_pair's_order": {"agree": 6, "disagree": 0}, "mean_difference": -0.267, "mean_absolute_difference_as_percent_of_the_mean_size": 17.8, "mean_absolute_difference_in_changes_between_members_as_percent_of_their_mean_size": 1.4}, "LDA against r²SCAN+rVV10": {"on_each_member's_sign": {"agree": 4, "disagree": 0}, "on_each_pair's_order": {"agree": 6, "disagree": 0}, "mean_difference": -0.325, "mean_absolute_difference_as_percent_of_the_mean_size": 21.6, "mean_absolute_difference_in_changes_between_members_as_percent_of_their_mean_size": 2.8}, "RPBE against r²SCAN+rVV10": {"on_each_member's_sign": {"agree": 4, "disagree": 0}, "on_each_pair's_order": {"agree": 6, "disagree": 0}, "mean_difference": -0.155, "mean_absolute_difference_as_percent_of_the_mean_size": 10.3, "mean_absolute_difference_in_changes_between_members_as_percent_of_their_mean_size": 2.8}, "TASK against r²SCAN+rVV10": {"on_each_member's_sign": {"agree": 4, "disagree": 0}, "on_each_pair's_order": {"agree": 6, "disagree": 0}, "mean_difference": 0.373, "mean_absolute_difference_as_percent_of_the_mean_size": 24.8, "mean_absolute_difference_in_changes_between_members_as_percent_of_their_mean_size": 9.7}}}, {"quantity": "the electron barrier at the top electrode, with the polarisation pointing away from it, with HSE06's band edges, in eV", "methods_and_checks": ["Each is a shorted, periodic stack at 0 K, relaxed in r²SCAN+rVV10 in VASP from one domain, with interfaces that the learned potential PET-MAD proposed. The other methods are single points on that structure. The electrodes are strained onto the film, by amounts and in cells that can differ between members. An alloy is one ordered arrangement. A stack with an electrode of pure Fe, Co or Ni has collinear spin, and any other has no spin, even if it's magnetic. A barrier is the distance from the Fermi level to the film's band edge, extrapolated to its outermost cations along the straight line of the electrostatic potential at its middle's atoms, whose slope is the field. In a polar (001) fluorite that line is fitted with a tail from each face, which falls to 31% a plane, so its field is the one that the middle would have without the faces' distortions. The values with HSE06's edges are r²SCAN+rVV10's, moved by HSE06's shift of the edge in the film's bulk, so for one bulk their changes are r²SCAN+rVV10's own. These ideal interfaces miss our marks against measured ones, which are rough, oxidised and full of defects. Our 52 barriers with HSE06's edges are a mean of 0.6 eV (28%) off, counting three that we couldn't calculate as wholly wrong, and their changes between electrodes 0.47 eV (94%), with 71% of signs right. In GaN the Fermi level always came out too near the valence band, by up to 1.2 eV. In our own tests, HSE06 in the whole stack differed from its edges alone by a mean of 0.15 eV, and by up to 0.7 (25%). An electrode twice as thick moved two stacks' barriers by up to 0.07 eV (3%), and Quantum ESPRESSO matched VASP's PBEsol barriers to a mean of 0.01 eV (under 1%). Faces of nearly the same energy can have very different barriers, and the search can miss a lower one. Between HfO₂, Hf₀.₅Zr₀.₅O₂ and ZrO₂ on one electrode, beyond the usual shift between those films, 30% of the barriers differed by over 0.25 eV (14% of their mean), and the worst by 2.5 eV, which can reverse the change on switching. So such a difference may come from the face that was found, and not from the film or electrode."], "members": [{"member": "Al(111)", "note": "Its cell has 28 Å², with an electrode strained by up to 6%. It has doubts on a distorted electrode.", "HSE06's edges on r²SCAN+rVV10's line-up": 1.48}, {"member": "Ru(0001)", "note": "Its cell has 28 Å², with an electrode strained by up to 6%.", "HSE06's edges on r²SCAN+rVV10's line-up": 1.97}, {"member": "Ti-ended TiN(111)", "note": "Its cell has 28 Å², with an electrode strained by up to 6%.", "HSE06's edges on r²SCAN+rVV10's line-up": 1.08}, {"member": "W(110)", "note": "Its cell has 83 Å², with an electrode strained by up to 6%.", "HSE06's edges on r²SCAN+rVV10's line-up": 1.38}]}, {"quantity": "the electron barrier at the top electrode, with the polarisation pointing away from it, in eV", "methods_and_checks": ["Each is a shorted, periodic stack at 0 K, relaxed in r²SCAN+rVV10 in VASP from one domain, with interfaces that the learned potential PET-MAD proposed. The other methods are single points on that structure. The electrodes are strained onto the film, by amounts and in cells that can differ between members. An alloy is one ordered arrangement. A stack with an electrode of pure Fe, Co or Ni has collinear spin, and any other has no spin, even if it's magnetic. A barrier is the distance from the Fermi level to the film's band edge, extrapolated to its outermost cations along the straight line of the electrostatic potential at its middle's atoms, whose slope is the field. In a polar (001) fluorite that line is fitted with a tail from each face, which falls to 31% a plane, so its field is the one that the middle would have without the faces' distortions. These ideal interfaces miss our marks against measured ones, which are rough, oxidised and full of defects. Our 52 barriers with HSE06's edges are a mean of 0.6 eV (28%) off, counting three that we couldn't calculate as wholly wrong, and their changes between electrodes 0.47 eV (94%), with 71% of signs right. In GaN the Fermi level always came out too near the valence band, by up to 1.2 eV. In our own tests, HSE06 in the whole stack differed from its edges alone by a mean of 0.15 eV, and by up to 0.7 (25%). An electrode twice as thick moved two stacks' barriers by up to 0.07 eV (3%), and Quantum ESPRESSO matched VASP's PBEsol barriers to a mean of 0.01 eV (under 1%). Faces of nearly the same energy can have very different barriers, and the search can miss a lower one. Between HfO₂, Hf₀.₅Zr₀.₅O₂ and ZrO₂ on one electrode, beyond the usual shift between those films, 30% of the barriers differed by over 0.25 eV (14% of their mean), and the worst by 2.5 eV, which can reverse the change on switching. So such a difference may come from the face that was found, and not from the film or electrode."], "members": [{"member": "Al(111)", "note": "Its cell has 28 Å², with an electrode strained by up to 6%. It has doubts on a distorted electrode.", "r²SCAN+rVV10": 1.14, "PBEsol": 0.89, "LDA": 0.84, "RPBE": 1.01, "TASK": 1.46}, {"member": "Ru(0001)", "note": "Its cell has 28 Å², with an electrode strained by up to 6%.", "r²SCAN+rVV10": 1.63, "PBEsol": 1.32, "LDA": 1.28, "RPBE": 1.43, "TASK": 2.03}, {"member": "Ti-ended TiN(111)", "note": "Its cell has 28 Å², with an electrode strained by up to 6%.", "r²SCAN+rVV10": 0.74, "PBEsol": 0.56, "LDA": 0.54, "RPBE": 0.64, "TASK": 0.99}, {"member": "W(110)", "note": "Its cell has 83 Å², with an electrode strained by up to 6%.", "r²SCAN+rVV10": 1.04, "PBEsol": 0.81, "LDA": 0.78, "RPBE": 0.91, "TASK": 1.38}], "agreement": {"all methods": {"on_each_member's_sign": {"agree": 4, "disagree": 0}, "on_each_pair's_order": {"agree": 6, "disagree": 0}}, "PBEsol against r²SCAN+rVV10": {"on_each_member's_sign": {"agree": 4, "disagree": 0}, "on_each_pair's_order": {"agree": 6, "disagree": 0}, "mean_difference": -0.242, "mean_absolute_difference_as_percent_of_the_mean_size": 21.3, "mean_absolute_difference_in_changes_between_members_as_percent_of_their_mean_size": 14.8}, "LDA against r²SCAN+rVV10": {"on_each_member's_sign": {"agree": 4, "disagree": 0}, "on_each_pair's_order": {"agree": 6, "disagree": 0}, "mean_difference": -0.277, "mean_absolute_difference_as_percent_of_the_mean_size": 24.4, "mean_absolute_difference_in_changes_between_members_as_percent_of_their_mean_size": 17.7}, "RPBE against r²SCAN+rVV10": {"on_each_member's_sign": {"agree": 4, "disagree": 0}, "on_each_pair's_order": {"agree": 6, "disagree": 0}, "mean_difference": -0.14, "mean_absolute_difference_as_percent_of_the_mean_size": 12.3, "mean_absolute_difference_in_changes_between_members_as_percent_of_their_mean_size": 10.8}, "TASK against r²SCAN+rVV10": {"on_each_member's_sign": {"agree": 4, "disagree": 0}, "on_each_pair's_order": {"agree": 6, "disagree": 0}, "mean_difference": 0.327, "mean_absolute_difference_as_percent_of_the_mean_size": 28.8, "mean_absolute_difference_in_changes_between_members_as_percent_of_their_mean_size": 17.0}}}, {"quantity": "the upward polarisation in the film's middle, as a share of the bulk's at the same strain, after relaxing from the upward state", "methods_and_checks": ["Each is a shorted, periodic stack at 0 K, relaxed in r²SCAN+rVV10 in VASP from one domain, with interfaces that the learned potential PET-MAD proposed. The other methods are single points on that structure. The electrodes are strained onto the film, by amounts and in cells that can differ between members. An alloy is one ordered arrangement. A stack with an electrode of pure Fe, Co or Ni has collinear spin, and any other has no spin, even if it's magnetic. The barriers' changes on switching also miss our mark. Eight are a mean of 0.7 eV (130%) from measured ones, which is worse than guessing no change. SrRuO₃'s screening length on BaTiO₃ is 2.1 and 3.4 times two measured ones. An electrode twice as thick moved two stacks' changes by 0.05 eV (14 and 10%). Faces of nearly the same energy can have very different barriers, and the search can miss a lower one. Between HfO₂, Hf₀.₅Zr₀.₅O₂ and ZrO₂ on one electrode, beyond the usual shift between those films, 30% of the barriers differed by over 0.25 eV (14% of their mean), and the worst by 2.5 eV, which can reverse the change on switching. So such a difference may come from the face that was found, and not from the film or electrode."], "members": [{"member": "Al(111)", "note": "Its cell has 28 Å², with an electrode strained by up to 6%. It has doubts on a distorted electrode.", "r²SCAN+rVV10": 1.02}, {"member": "Ru(0001)", "note": "Its cell has 28 Å², with an electrode strained by up to 6%.", "r²SCAN+rVV10": 1.05}, {"member": "Ti-ended TiN(111)", "note": "Its cell has 28 Å², with an electrode strained by up to 6%.", "r²SCAN+rVV10": 1.06}, {"member": "W(110)", "note": "Its cell has 83 Å², with an electrode strained by up to 6%.", "r²SCAN+rVV10": 1.05}]}, {"quantity": "the downward polarisation in the film's middle, as a share of the bulk's at the same strain, after relaxing from the downward state", "methods_and_checks": ["Each is a shorted, periodic stack at 0 K, relaxed in r²SCAN+rVV10 in VASP from one domain, with interfaces that the learned potential PET-MAD proposed. The other methods are single points on that structure. The electrodes are strained onto the film, by amounts and in cells that can differ between members. An alloy is one ordered arrangement. A stack with an electrode of pure Fe, Co or Ni has collinear spin, and any other has no spin, even if it's magnetic. The barriers' changes on switching also miss our mark. Eight are a mean of 0.7 eV (130%) from measured ones, which is worse than guessing no change. SrRuO₃'s screening length on BaTiO₃ is 2.1 and 3.4 times two measured ones. An electrode twice as thick moved two stacks' changes by 0.05 eV (14 and 10%). Faces of nearly the same energy can have very different barriers, and the search can miss a lower one. Between HfO₂, Hf₀.₅Zr₀.₅O₂ and ZrO₂ on one electrode, beyond the usual shift between those films, 30% of the barriers differed by over 0.25 eV (14% of their mean), and the worst by 2.5 eV, which can reverse the change on switching. So such a difference may come from the face that was found, and not from the film or electrode."], "members": [{"member": "Al(111)", "note": "Its cell has 28 Å², with an electrode strained by up to 6%. It has doubts on a distorted electrode.", "r²SCAN+rVV10": 1.05}, {"member": "Ru(0001)", "note": "Its cell has 28 Å², with an electrode strained by up to 6%.", "r²SCAN+rVV10": 1.01}, {"member": "W(110)", "note": "Its cell has 83 Å², with an electrode strained by up to 6%.", "r²SCAN+rVV10": 1.04}]}, {"quantity": "the top electrode's electron barrier with the polarisation pointing away from it, less that with it pointing towards it, in eV", "methods_and_checks": ["Each is a shorted, periodic stack at 0 K, relaxed in r²SCAN+rVV10 in VASP from one domain, with interfaces that the learned potential PET-MAD proposed. The other methods are single points on that structure. The electrodes are strained onto the film, by amounts and in cells that can differ between members. An alloy is one ordered arrangement. A stack with an electrode of pure Fe, Co or Ni has collinear spin, and any other has no spin, even if it's magnetic. A barrier is the distance from the Fermi level to the film's band edge, extrapolated to its outermost cations along the straight line of the electrostatic potential at its middle's atoms, whose slope is the field. In a polar (001) fluorite that line is fitted with a tail from each face, which falls to 31% a plane, so its field is the one that the middle would have without the faces' distortions. A cubic electrode on a perovskite starts from one registry in both polarities, and otherwise each polarity has its own lowest interfaces. A change in their bonding can outweigh the imperfect screening, and reverse the sign. The barriers' changes on switching also miss our mark. Eight are a mean of 0.7 eV (130%) from measured ones, which is worse than guessing no change. SrRuO₃'s screening length on BaTiO₃ is 2.1 and 3.4 times two measured ones. An electrode twice as thick moved two stacks' changes by 0.05 eV (14 and 10%). Faces of nearly the same energy can have very different barriers, and the search can miss a lower one. Between HfO₂, Hf₀.₅Zr₀.₅O₂ and ZrO₂ on one electrode, beyond the usual shift between those films, 30% of the barriers differed by over 0.25 eV (14% of their mean), and the worst by 2.5 eV, which can reverse the change on switching. So such a difference may come from the face that was found, and not from the film or electrode."], "members": [{"member": "Al(111)", "note": "Its cell has 28 Å², with an electrode strained by up to 6%. It has doubts on a distorted electrode."}, {"member": "Ru(0001)", "note": "Its cell has 28 Å², with an electrode strained by up to 6%.", "r²SCAN+rVV10": -0.01, "TASK": 0.01}, {"member": "Ti-ended TiN(111)", "note": "Its cell has 28 Å², with an electrode strained by up to 6%.", "r²SCAN+rVV10": -1.04, "PBEsol": -0.95, "LDA": -0.92, "RPBE": -0.98, "TASK": -1.12}, {"member": "W(110)", "note": "Its cell has 83 Å², with an electrode strained by up to 6%.", "r²SCAN+rVV10": -0.46, "PBEsol": -0.43, "LDA": -0.4, "RPBE": -0.45, "TASK": -0.49}]}, {"quantity": "the top electrode's effective screening length, in Å", "methods_and_checks": ["Each is a shorted, periodic stack at 0 K, relaxed in r²SCAN+rVV10 in VASP from one domain, with interfaces that the learned potential PET-MAD proposed. The other methods are single points on that structure. The electrodes are strained onto the film, by amounts and in cells that can differ between members. An alloy is one ordered arrangement. A stack with an electrode of pure Fe, Co or Ni has collinear spin, and any other has no spin, even if it's magnetic. A barrier is the distance from the Fermi level to the film's band edge, extrapolated to its outermost cations along the straight line of the electrostatic potential at its middle's atoms, whose slope is the field. In a polar (001) fluorite that line is fitted with a tail from each face, which falls to 31% a plane, so its field is the one that the middle would have without the faces' distortions. The effective screening length is ε₀ times the barrier's change on switching, over the displacement field's. A cubic electrode on a perovskite starts from one registry in both polarities, and otherwise each polarity has its own lowest interfaces. A change in their bonding can outweigh the imperfect screening, and reverse the sign. The barriers' changes on switching also miss our mark. Eight are a mean of 0.7 eV (130%) from measured ones, which is worse than guessing no change. SrRuO₃'s screening length on BaTiO₃ is 2.1 and 3.4 times two measured ones. An electrode twice as thick moved two stacks' changes by 0.05 eV (14 and 10%). Faces of nearly the same energy can have very different barriers, and the search can miss a lower one. Between HfO₂, Hf₀.₅Zr₀.₅O₂ and ZrO₂ on one electrode, beyond the usual shift between those films, 30% of the barriers differed by over 0.25 eV (14% of their mean), and the worst by 2.5 eV, which can reverse the change on switching. So such a difference may come from the face that was found, and not from the film or electrode."], "members": [{"member": "Al(111)", "note": "Its cell has 28 Å², with an electrode strained by up to 6%. It has doubts on a distorted electrode."}, {"member": "Ru(0001)", "note": "Its cell has 28 Å², with an electrode strained by up to 6%.", "r²SCAN+rVV10": 0.0}, {"member": "Ti-ended TiN(111)", "note": "Its cell has 28 Å², with an electrode strained by up to 6%."}, {"member": "W(110)", "note": "Its cell has 83 Å², with an electrode strained by up to 6%.", "r²SCAN+rVV10": -0.018}]}, {"quantity": "the built-in voltage, as the top's electron barrier less the bottom's at no displacement field, in V", "methods_and_checks": ["Each is a shorted, periodic stack at 0 K, relaxed in r²SCAN+rVV10 in VASP from one domain, with interfaces that the learned potential PET-MAD proposed. The other methods are single points on that structure. The electrodes are strained onto the film, by amounts and in cells that can differ between members. An alloy is one ordered arrangement. A stack with an electrode of pure Fe, Co or Ni has collinear spin, and any other has no spin, even if it's magnetic. A barrier is the distance from the Fermi level to the film's band edge, extrapolated to its outermost cations along the straight line of the electrostatic potential at its middle's atoms, whose slope is the field. In a polar (001) fluorite that line is fitted with a tail from each face, which falls to 31% a plane, so its field is the one that the middle would have without the faces' distortions. The four built-in voltages that we checked against measurements were a mean of 1.3 V (about 190%) off, and two had the wrong sign. Faces of nearly the same energy can have very different barriers, and the search can miss a lower one. Between HfO₂, Hf₀.₅Zr₀.₅O₂ and ZrO₂ on one electrode, beyond the usual shift between those films, 30% of the barriers differed by over 0.25 eV (14% of their mean), and the worst by 2.5 eV, which can reverse the change on switching. So such a difference may come from the face that was found, and not from the film or electrode."], "members": [{"member": "Al(111)", "note": "Its cell has 28 Å², with an electrode strained by up to 6%. It has doubts on a distorted electrode."}, {"member": "Ru(0001)", "note": "Its cell has 28 Å², with an electrode strained by up to 6%.", "r²SCAN+rVV10": 0.41, "PBEsol": 0.36, "LDA": 0.35, "RPBE": 0.36, "TASK": 0.49}, {"member": "W(110)", "note": "Its cell has 83 Å², with an electrode strained by up to 6%.", "r²SCAN+rVV10": 0.02, "PBEsol": 0.01, "LDA": 0.0, "RPBE": 0.01}]}, {"quantity": "the energy polarised upwards less downwards, in J/m²", "methods_and_checks": ["Each is a shorted, periodic stack at 0 K, relaxed in r²SCAN+rVV10 in VASP from one domain, with interfaces that the learned potential PET-MAD proposed. The other methods are single points on that structure. The electrodes are strained onto the film, by amounts and in cells that can differ between members. An alloy is one ordered arrangement. A stack with an electrode of pure Fe, Co or Ni has collinear spin, and any other has no spin, even if it's magnetic. These energies have no measured values to be checked against. Faces of nearly the same energy can have very different barriers, and the search can miss a lower one. Between HfO₂, Hf₀.₅Zr₀.₅O₂ and ZrO₂ on one electrode, beyond the usual shift between those films, 30% of the barriers differed by over 0.25 eV (14% of their mean), and the worst by 2.5 eV, which can reverse the change on switching. So such a difference may come from the face that was found, and not from the film or electrode."], "members": [{"member": "Al(111)", "note": "Its cell has 28 Å², with an electrode strained by up to 6%. It has doubts on a distorted electrode.", "r²SCAN+rVV10": -0.6, "PBEsol": -0.73, "LDA": -0.81, "RPBE": -0.45}, {"member": "Ru(0001)", "note": "Its cell has 28 Å², with an electrode strained by up to 6%.", "r²SCAN+rVV10": -1.38, "PBEsol": -1.45, "LDA": -1.53, "RPBE": -1.37}, {"member": "W(110)", "note": "Its cell has 83 Å², with an electrode strained by up to 6%.", "r²SCAN+rVV10": -1.04, "PBEsol": -1.03, "LDA": -1.1, "RPBE": -0.98}], "agreement": {"all methods": {"on_each_member's_sign": {"agree": 3, "disagree": 0}, "on_each_pair's_order": {"agree": 3, "disagree": 0}}, "PBEsol against r²SCAN+rVV10": {"on_each_member's_sign": {"agree": 3, "disagree": 0}, "on_each_pair's_order": {"agree": 3, "disagree": 0}, "mean_difference": -0.0633, "mean_absolute_difference_as_percent_of_the_mean_size": 7.0, "mean_absolute_difference_in_changes_between_members_as_percent_of_their_mean_size": 17.9}, "LDA against r²SCAN+rVV10": {"on_each_member's_sign": {"agree": 3, "disagree": 0}, "on_each_pair's_order": {"agree": 3, "disagree": 0}, "mean_difference": -0.14, "mean_absolute_difference_as_percent_of_the_mean_size": 13.9, "mean_absolute_difference_in_changes_between_members_as_percent_of_their_mean_size": 19.2}, "RPBE against r²SCAN+rVV10": {"on_each_member's_sign": {"agree": 3, "disagree": 0}, "on_each_pair's_order": {"agree": 3, "disagree": 0}, "mean_difference": 0.0733, "mean_absolute_difference_as_percent_of_the_mean_size": 7.3, "mean_absolute_difference_in_changes_between_members_as_percent_of_their_mean_size": 17.9}}}]}